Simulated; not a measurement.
{"title": "H₂(g) + CH₃* → H* + CH₄(g), at a surface Ga atom on GaN(10-10)", "sort": "exchange with a surface group", "process": "epitaxy on GaN from the vapour, or its doping, pretreatment or contamination", "equation": "H₂(g) + CH₃* → H* + CH₄(g)", "surface": "GaN(10-10): the unreconstructed m-plane. It is clean but for the reacting site. The site is two bonded surface atoms (Ga and N), of which the first bears CH₃ and the second H. The step takes place at the first of those two atoms. In the equation, * marks a group on the surface.", "molecules": ["hydrogen"], "series": [{"series": "exchange with a surface group, as the reaction changes (crystal: GaN; face: (10-10); cover of the other sites: none; other atom's group: H; at a surface Ga atom)", "what_changes": "the reaction", "here": "H₂(g) + CH₃* → H* + CH₄(g)"}, {"series": "exchange with a surface group, as the crystal changes (reaction: H₂(g) + CH₃* → H* + CH₄(g); face: (10-10); cover of the other sites: none; other atom's group: H)", "what_changes": "the crystal", "here": "GaN, at a surface Ga atom"}, {"series": "exchange with a surface group, as the face changes (reaction: H₂(g) + CH₃* → H* + CH₄(g); crystal: GaN; cover of the other sites: none; other atom's group: H; at a surface Ga atom)", "what_changes": "the face", "here": "(10-10)"}], "method": {"slab": "The slab has 6 atomic layers, and was built at the bulk's r²SCAN+rVV10 lattice constants. Its lowest two layers are held, as is the underside's ending of H. The top's reconstruction and cover were chosen, and weren't tested against others. For this record DFT relaxed all but the 48 held atoms of the slab's 117 (Ga₄₈CH₂₀N₄₈), in a periodic cell of 12.71 by 10.35 Å at 90° (1.32 nm²) that is 25 Å high.", "dft": "Plane-wave PAW DFT in our DFT code, with a cutoff of 510 eV (around which the plane waves fade out), a 2×2 mesh of k-points shifted from Γ by 0.5 and 0.5 of a step, Gaussian smearing of 0.02 eV and a dipole correction. Each gas is one molecule in a box, at the same cutoff. Structures were converged on r²SCAN+rVV10's own forces, to 0.03 eV/Å unless a doubt says otherwise, by our optimiser, in which a learned potential only chooses the next point. Each energy is then a single point with a search for lower electronic states, magnetic ones included. The values in HSE06-D3(BJ), rev-vdW-DF2, RPBE and ωB97M-V are such single points on r²SCAN+rVV10's structures, and not those methods' own minima or saddles. RPBE has no dispersion term, so can put a state that dispersion binds, as it does a large adsorbed molecule, far too high.", "search": "Paths were searched with the potential PET-MAD (PET-MAD-S 1.6, learned from r²SCAN without spin), with D3(BJ) added. From 1 choice of reacting atoms it relaxed 107 poses with the bonds half made, tried to climb from 13 of them to saddles, and drove the bonds from 10 other starts, and found 22 paths, repeats included. One of the lowest paths was then tried in DFT. Each saddle has a negative curvature in DFT, and was followed down on both sides. A lower path, or another reaction altogether, may exist. Any barrier between the gas and the path's start wasn't searched for in DFT.", "zero_point_terms": "They are harmonic, from the vibrations of 11 atoms at and around the reacting bonds, with all the others held. Each is for r²SCAN+rVV10's own states, and needn't suit a method whose value is between others.", "warnings": "The optimiser's points go through the program's interface for dynamics, which can warn of a trajectory's energy whenever the search jumps to an unrelated structure. A real change of electronic state at a given structure shows against its single point, and is then listed as a doubt."}, "known_errors": ["This sort of step hasn't been checked against measurements. Where 17 of our saddles' energies from the gas were set against experiments, mostly for small molecules on silicon and metals, r²SCAN+rVV10 was off by 0.38 eV on average (70% of their mean size), and too low in 16. On the same structures the error was 0.30 eV (55%) in rev-vdW-DF2, 0.28 eV (51%) in RPBE.", "In 94 random steps of this kind, a second search with two to four times the tries found a path more than 0.1 eV lower, or one with no barrier, in 6, where barriers averaged 1.0 eV. Six slower ones hadn't ended, and neither search can find a mechanism that wasn't among its routes.", "On our structures, mostly of non-metals, VASP's single points repeated 133 of r²SCAN+rVV10's barriers to 0.008 eV on average (1% of their mean size), and 159 reaction energies to 0.012 eV (1%). A finer k-mesh moved such values by under 0.01 eV on average (under 1%), and by 0.17 eV at most.", "Energies are electronic ones, extrapolated to no smearing, with no zero-point, thermal or entropy terms and no spin–orbit coupling. They hold for this slab and coverage, and the slab's size wasn't varied for this case."], "reacting_bonds": {"site_and_mechanism": "the molecule's H atom bonds to the surface group's C atom, and the rest of the molecule stays on the surface", "bonds_to_form": ["H119–C114"], "bonds_to_break": ["H118–H119", "Ga2–C114"], "pairs_that_the_search_drew_together": ["H118–Ga2"]}, "outcome": "One saddle was found on the path.", "values": [{"quantity": "barrier", "definition": "The energy of the saddle less that of the path's start.", "eV": {"r²SCAN+rVV10": 1.09, "HSE06-D3(BJ)": 1.16, "rev-vdW-DF2": 1.13, "RPBE": 1.21, "ωB97M-V": 1.38}, "agreement": "The slab's 4 methods with dispersion span 0.29 eV, or 27% of r²SCAN+rVV10's value.", "zero_point_term_to_add_eV": {"r²SCAN+rVV10": -0.01}}, {"quantity": "saddle's energy from the gas", "definition": "The energy of the saddle less that of the reactants apart. It's negative where the saddle lies below the gas's level.", "eV": {"r²SCAN+rVV10": 0.93, "HSE06-D3(BJ)": 0.98, "rev-vdW-DF2": 1.02, "RPBE": 1.27, "ωB97M-V": 1.19}, "agreement": "The slab's 4 methods with dispersion agree on the sign, and span 0.26 eV, or 28% of r²SCAN+rVV10's value. RPBE, without dispersion, has the same sign as r²SCAN+rVV10.", "zero_point_term_to_add_eV": {"r²SCAN+rVV10": 0.09}}, {"quantity": "reverse barrier", "definition": "The energy of the saddle less that of the path's end.", "eV": {"r²SCAN+rVV10": 0.89, "HSE06-D3(BJ)": 0.92, "rev-vdW-DF2": 0.89, "RPBE": 1.01, "ωB97M-V": 1.14}, "agreement": "The slab's 4 methods with dispersion span 0.25 eV, or 28% of r²SCAN+rVV10's value.", "zero_point_term_to_add_eV": {"r²SCAN+rVV10": -0.1}}, {"quantity": "largest rise", "definition": "Each method's own largest rise from one state to a later one, between the reactants and the products, among the states that it calculated. In r²SCAN+rVV10 it's from the path's start to the saddle.", "eV": {"r²SCAN+rVV10": 1.09, "HSE06-D3(BJ)": 1.16, "rev-vdW-DF2": 1.13, "RPBE": 1.27, "ωB97M-V": 1.38}, "agreement": "The slab's 4 methods with dispersion span 0.29 eV, or 27% of r²SCAN+rVV10's value.", "zero_point_term_to_add_eV": {"r²SCAN+rVV10": -0.01}}, {"quantity": "adsorption energy", "definition": "The energy of the path's start less that of the reactants apart. It's negative where the gas binds, before it reacts. Only places near the reacting sites were searched.", "eV": {"r²SCAN+rVV10": -0.16, "HSE06-D3(BJ)": -0.18, "rev-vdW-DF2": -0.11, "RPBE": 0.06, "ωB97M-V": -0.18}, "agreement": "The slab's 4 methods with dispersion agree on the sign, and span 0.07 eV, or 44% of r²SCAN+rVV10's value. RPBE, without dispersion, has the opposite sign to r²SCAN+rVV10.", "zero_point_term_to_add_eV": {"r²SCAN+rVV10": 0.1}}, {"quantity": "reaction energy", "definition": "The energy of the products apart less that of the reactants apart. It's negative where the step releases energy. The surface after was relaxed from this path's end, and may not be in its lowest form.", "eV": {"r²SCAN+rVV10": 0.37, "HSE06-D3(BJ)": 0.39, "rev-vdW-DF2": 0.37, "RPBE": 0.15, "ωB97M-V": 0.39}, "agreement": "The slab's 4 methods with dispersion agree on the sign, and span 0.02 eV, or 5% of r²SCAN+rVV10's value. RPBE, without dispersion, has the same sign as r²SCAN+rVV10.", "zero_point_term_to_add_eV": {"r²SCAN+rVV10": 0.15}}, {"quantity": "reaction energy to the lowest product found", "definition": "The same equation's energy, to the lowest product of a separate search over sites and conformers, which a learned potential proposed and DFT relaxed. No path to that product was calculated. This case's series take this value. In it Ga2 is bonded to H118, N22, N23 and N6; H118 is bonded to Ga2.", "eV": {"r²SCAN+rVV10": -0.28, "HSE06-D3(BJ)": -0.28, "rev-vdW-DF2": -0.25, "RPBE": -0.47, "ωB97M-V": -0.28}, "agreement": "The slab's 4 methods with dispersion agree on the sign, and span 0.03 eV, or 11% of r²SCAN+rVV10's value. RPBE, without dispersion, has the same sign as r²SCAN+rVV10."}, {"quantity": "reaction energy before anything leaves", "definition": "The energy of the path's end less that of the reactants apart.", "eV": {"r²SCAN+rVV10": 0.04, "HSE06-D3(BJ)": 0.05, "rev-vdW-DF2": 0.13, "RPBE": 0.26, "ωB97M-V": 0.05}, "agreement": "The slab's 4 methods with dispersion agree on the sign, and span 0.09 eV. RPBE, without dispersion, has the same sign as r²SCAN+rVV10.", "zero_point_term_to_add_eV": {"r²SCAN+rVV10": 0.18}}, {"quantity": "desorption energy of what leaves", "definition": "The energy of the products apart less that of the path's end. It includes the surface's relaxation afterwards, and no barrier to it was searched for.", "eV": {"r²SCAN+rVV10": 0.33, "HSE06-D3(BJ)": 0.34, "rev-vdW-DF2": 0.24, "RPBE": -0.12, "ωB97M-V": 0.34}, "agreement": "The slab's 4 methods with dispersion agree on the sign, and span 0.10 eV, or 30% of r²SCAN+rVV10's value. RPBE, without dispersion, has the opposite sign to r²SCAN+rVV10.", "zero_point_term_to_add_eV": {"r²SCAN+rVV10": -0.03}}], "rate_constants": {"about": "log₁₀ of rates in s⁻¹ over one saddle at one site, by harmonic transition-state theory. Each takes its method's energies, and r²SCAN+rVV10's quantum vibrations of the atoms that the zero-point terms cover, with those under 50 cm⁻¹ raised to that. The spread is that of the methods with dispersion. It isn't the whole error, since tunnelling, other paths, anharmonic motion and the other atoms' entropy are left out. None is given where a barrier is too low for the theory, or from a molecule that the method binds by under 3kT. They haven't been checked against measurements, and aren't rates of growth or etching.", "tables": [{"of": "From the gas over the saddle. It's for a free site and an ideal gas at 1 Torr, and holds while adsorbed molecules mostly desorb again. None is given where they would mostly fill the site.", "rates": [{"celsius": 700, "log10_per_second": {"r²SCAN+rVV10": -1.8, "HSE06-D3(BJ)": -2.1, "rev-vdW-DF2": -2.3, "RPBE": -3.6, "ωB97M-V": -3.2}, "spread_in_decades": 1.4}, {"celsius": 900, "log10_per_second": {"r²SCAN+rVV10": -1.0, "HSE06-D3(BJ)": -1.2, "rev-vdW-DF2": -1.3, "RPBE": -2.4, "ωB97M-V": -2.1}, "spread_in_decades": 1.1}, {"celsius": 1100, "log10_per_second": {"r²SCAN+rVV10": -0.3, "HSE06-D3(BJ)": -0.5, "rev-vdW-DF2": -0.7, "RPBE": -1.6, "ωB97M-V": -1.3}, "spread_in_decades": 1.0}]}, {"of": "Backwards from the path's end over the saddle. The molecule can desorb instead, so this doesn't rank gases by how readily they react.", "rates": [{"celsius": 700, "log10_per_second": {"r²SCAN+rVV10": 6.9, "HSE06-D3(BJ)": 6.7, "rev-vdW-DF2": null, "RPBE": null, "ωB97M-V": 5.6}}, {"celsius": 900, "log10_per_second": {"r²SCAN+rVV10": null, "HSE06-D3(BJ)": 7.4, "rev-vdW-DF2": null, "RPBE": null, "ωB97M-V": 6.5}}]}]}, "states": {"about": "All of these are r²SCAN+rVV10's, unless a key names another method. An atom's number is its place in the cell, and a bonded neighbour is any atom within about 1.3 times the sum of the covalent radii, which at a saddle can be a mere contact. Energies count from the surface before the step, with any arriving gas far away. An imaginary wavenumber is from DFT's curvature along a direction that the optimiser's model gave, so its size is a lower limit. Stiff vibrations are the harmonic ones above 1300 cm⁻¹, of the atoms around the reacting bonds alone. A slab's gap and edges are those of the whole thin slab at its k-points, surface states and underside included, so they aren't the material's own. Those points omit Γ, so they can overstate even the slab's gap, and serve only to compare states. Where a molecule has no bound empty level, its LUMO is a state of its box. The dipole is the whole cell's, and is positive where its positive end is on top.", "in_order": [{"state": "the surface before the step", "is": "a minimum", "lengths_Å": {"Ga2–C114": 1.95}, "stiff_vibrations_per_cm": [1452, 1461, 3015, 3086, 3127, 3447], "bonded_neighbours_Å": {"Ga2": "C114 1.95, N22 1.98, N23 1.98, N6 1.99", "C114": "H115 1.09, H117 1.09, H116 1.09, Ga2 1.95"}, "bader_charges_e": {"Ga2": 1.57, "C114": -0.42}, "gap_eV": {"r²SCAN+rVV10": 2.69, "HSE06-D3(BJ)": 3.51}, "band_edges_from_the_vacuum_eV": {"r²SCAN+rVV10": {"highest_filled": -5.79, "lowest_empty": -3.1}, "HSE06-D3(BJ)": {"highest_filled": -6.22, "lowest_empty": -2.71}}, "dipole_e_Å": 0.22}, {"state": "the arriving gas", "is": "a molecule of H₂", "lengths_Å": {"H118–H119": 0.74}, "stiff_vibrations_per_cm": [4431], "bonded_neighbours_Å": {"H118": "H119 0.74", "H119": "H118 0.74"}, "bader_charges_e": {"H118": 0.0, "H119": 0.0}, "homo_lumo_gap_eV": {"r²SCAN+rVV10": 10.91, "HSE06-D3(BJ)": 11.48}}, {"state": "the path's start", "is": "a minimum", "energy_eV": -0.16, "lengths_Å": {"H119–C114": 3.29, "H118–H119": 0.76, "Ga2–C114": 1.96, "H118–Ga2": 3.82}, "stiff_vibrations_per_cm": [1448, 1457, 3017, 3090, 3123, 3448, 4169], "bonded_neighbours_Å": {"Ga2": "C114 1.96, N23 1.97, N22 1.98, N6 1.99", "C114": "H115 1.09, H116 1.09, H117 1.09, Ga2 1.96", "H118": "H119 0.76", "H119": "H118 0.76"}, "bader_charges_e": {"Ga2": 1.57, "C114": -0.41, "H118": 0.06, "H119": -0.05, "sum over the atoms from the gas": 0.01}, "gap_eV": {"r²SCAN+rVV10": 2.72, "HSE06-D3(BJ)": 3.55}, "dipole_e_Å": 0.3}, {"state": "the saddle", "is": "a saddle", "energy_eV": 0.93, "lengths_Å": {"H119–C114": 1.41, "H118–H119": 1.03, "Ga2–C114": 2.15, "H118–Ga2": 2.97}, "angles_deg": {"H118–H119–C114": 161, "Ga2–C114–H119": 73}, "imaginary_wavenumber_per_cm": 1027, "bonded_neighbours_Å": {"Ga2": "N23 1.90, N22 1.94, N6 1.95, C114 2.15", "C114": "H115 1.09, H116 1.09, H117 1.11, Ga2 2.15", "H118": "Ga3 1.71", "H119": "none"}, "bader_charges_e": {"Ga2": 1.64, "C114": -0.45, "H118": -0.36, "H119": 0.27}, "gap_eV": {"r²SCAN+rVV10": 2.5, "HSE06-D3(BJ)": 3.34}, "dipole_e_Å": 0.45, "other_bonds_since_the_reactants": "Ga3–H118 formed"}, {"state": "the path's end", "is": "a minimum", "energy_eV": 0.04, "lengths_Å": {"H119–C114": 1.1, "H118–H119": 2.33, "Ga2–C114": 2.78, "H118–Ga2": 3.68}, "bonded_neighbours_Å": {"Ga2": "N23 1.85, N22 1.88, N6 1.90", "C114": "H115 1.09, H116 1.09, H117 1.09, H119 1.10", "H118": "Ga3 1.56", "H119": "C114 1.10"}, "bader_charges_e": {"Ga2": 1.63, "C114": -0.04, "H118": -0.4, "H119": 0.0}, "gap_eV": {"r²SCAN+rVV10": 2.22, "HSE06-D3(BJ)": 3.05}, "dipole_e_Å": 0.39, "other_bonds_since_the_reactants": "Ga3–H118 formed"}, {"state": "the surface after the step", "is": "a minimum", "lengths_Å": {"H118–Ga2": 3.7}, "stiff_vibrations_per_cm": [1948, 3467], "bonded_neighbours_Å": {"Ga2": "N23 1.84, N22 1.87, N6 1.90", "H118": "Ga3 1.55"}, "bader_charges_e": {"Ga2": 1.6, "H118": -0.39}, "gap_eV": {"r²SCAN+rVV10": 2.12, "HSE06-D3(BJ)": 2.95}, "band_edges_from_the_vacuum_eV": {"r²SCAN+rVV10": {"highest_filled": -5.37, "lowest_empty": -3.25}, "HSE06-D3(BJ)": {"highest_filled": -5.81, "lowest_empty": -2.85}}, "dipole_e_Å": 0.18, "other_bonds_since_the_reactants": "Ga3–H118 formed"}, {"state": "the leaving gas", "is": "a molecule of CH₄", "lengths_Å": {"H119–C114": 1.09}, "bonded_neighbours_Å": {"C114": "H115 1.09, H119 1.09, H117 1.09, H116 1.09", "H119": "C114 1.09"}, "bader_charges_e": {"C114": 0.02, "H119": 0.0}, "homo_lumo_gap_eV": {"r²SCAN+rVV10": 9.73, "HSE06-D3(BJ)": 10.18}}]}, "structures": {"about": "Positions in Å of the reacting groups and the atoms that hold them, with the vacuum along +z. The slab is periodic in its plane, so two bonded atoms may be printed a cell apart. The minima and saddles are r²SCAN+rVV10's.", "the path's start": "Ga2 4.77 2.52 14.05; Ga3 7.93 2.70 13.66; N6 4.77 4.50 13.86; N22 3.20 1.93 13.00; N23 6.33 1.93 13.00; C114 4.74 2.04 15.94; H115 5.15 1.03 16.08; H116 5.32 2.74 16.54; H117 3.72 2.04 16.32; H118 8.01 1.23 15.59; H119 8.03 1.92 15.89", "the saddle": "Ga2 4.83 2.53 13.88; Ga3 7.90 2.66 13.88; N6 4.77 4.48 13.87; N22 3.20 1.93 13.02; N23 6.36 1.93 12.93; C114 5.00 1.98 15.95; H115 5.22 0.96 16.26; H116 5.18 2.70 16.75; H117 3.90 1.97 15.81; H118 7.34 2.11 15.40; H119 6.31 2.11 15.45", "the path's end": "Ga2 4.79 2.59 13.66; Ga3 7.96 2.64 14.07; N6 4.76 4.48 13.87; N22 3.17 1.92 12.99; N23 6.39 1.93 13.00; C114 4.68 1.91 16.35; H115 4.71 0.89 16.74; H116 4.63 2.65 17.14; H117 3.77 1.98 15.74; H118 7.92 2.00 15.49; H119 5.61 2.05 15.80"}, "run_times": ["relaxations with the learned potential PET-MAD and D3(BJ) (117 atoms): 31 s on 8 vCPUs (Intel Xeon).", "search for the step's paths with the learned potential PET-MAD and D3(BJ), 2 runs (119 atoms): 901 to 1,953 s each on 16 vCPUs (AMD EPYC).", "r²SCAN+rVV10 relaxation in our DFT code, with the learned potential PET-MAD choosing the steps, 6 runs (114 to 119 atoms): 63 to 412 s each on 16 vCPUs (AMD EPYC, AMD EPYC 9755, Intel Xeon).", "r²SCAN+rVV10 single point in our DFT code, with a search for lower electronic states, 9 runs (114 to 119 atoms): 99 to 381 s each on 16 vCPUs (AMD EPYC, Intel Xeon).", "r²SCAN+rVV10 relaxation of a molecule in our DFT code, with the learned potential PET-MAD choosing the steps, 2 runs (2 to 5 atoms): 15 to 25 s each on 8 vCPUs (AMD EPYC, Intel Xeon).", "r²SCAN+rVV10 single point of a molecule in our DFT code, with a search for lower electronic states, 2 runs (2 to 5 atoms): 15 to 18 s each on 8 vCPUs (AMD EPYC).", "r²SCAN+rVV10 search for saddles and their ends in our DFT code, with the learned potential PET-MAD choosing the steps (119 atoms): 1,413 s on 16 vCPUs (AMD EPYC 9755).", "search for the lowest product with the learned potential PET-MAD and D3(BJ), 2 runs (119 atoms): 146 to 254 s each on 16 vCPUs (AMD EPYC, Intel Xeon).", "rev-vdW-DF2 single point in our DFT code, with a search for lower electronic states, 2 runs (114 to 117 atoms): 113 to 119 s each on 16 vCPUs (AMD EPYC, Intel Xeon).", "RPBE single point in our DFT code, with a search for lower electronic states, 2 runs (114 to 117 atoms): 79 to 101 s each on 16 vCPUs (AMD EPYC, Intel Xeon).", "HSE06-D3(BJ) single point in our DFT code, with a search for lower electronic states (114 atoms): 28 s on one H100.", "ωB97M-V single point in our DFT code, with a search for lower electronic states (114 atoms): 65 s on one H100.", "rev-vdW-DF2 single point of a molecule in our DFT code, with a search for lower electronic states, 2 runs (2 to 5 atoms): 9 to 23 s each on 8 vCPUs (AMD EPYC, Intel Xeon).", "RPBE single point of a molecule in our DFT code, with a search for lower electronic states, 2 runs (2 to 5 atoms): 6 to 7 s each on 8 vCPUs (AMD EPYC).", "HSE06-D3(BJ) single point of a molecule in our DFT code, with a search for lower electronic states, 2 runs (2 to 5 atoms): 9 to 11 s each on 8 vCPUs (AMD EPYC).", "ωB97M-V single point of a molecule in our DFT code, with a search for lower electronic states, 2 runs (2 to 5 atoms): 22 to 30 s each on 8 vCPUs (AMD EPYC).", "HSE06-D3(BJ) single point in our DFT code, with a search for lower electronic states (117 atoms): 31 s on one H200.", "ωB97M-V single point in our DFT code, with a search for lower electronic states (117 atoms): 67 s on one H200.", "rev-vdW-DF2 single points on 4 structures in our DFT code, with a search for lower electronic states (119 atoms): 597 s on 16 vCPUs (Intel Xeon).", "RPBE single points on 4 structures in our DFT code, with a search for lower electronic states (119 atoms): 375 s on 16 vCPUs (AMD EPYC).", "HSE06-D3(BJ) single points on 4 structures in our DFT code, with a search for lower electronic states (119 atoms): 6,611 s on 16 vCPUs (Intel Xeon).", "ωB97M-V single points on 4 structures in our DFT code, with a search for lower electronic states (119 atoms): 12,376 s on 16 vCPUs (AMD EPYC).", "r²SCAN+rVV10 force constants by finite differences in our DFT code, 5 runs (114 to 119 atoms): 1,011 to 2,396 s each on 16 vCPUs (AMD EPYC, Intel Xeon).", "r²SCAN+rVV10 force constants by finite differences in our DFT code, 2 runs (2 to 5 atoms): 22 to 52 s each on 8 vCPUs (AMD EPYC)."]}